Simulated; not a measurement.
{"formula": "Na3SrEu2Bi3", "space_group": "Amm2", "property": "orbital make-up of the electronic states", "method": {"name": "r²SCAN+rVV10, with Löwdin's projections of the states", "program": "our DFT code", "known_error": "In our tests on 61 crystals, our DFT code and VASP agreed within 0.05 eV on a centre and 1 point on a share nine times in ten, but another choice of orbitals often changes a share by 10 to 60% of itself, and typically moves a centre by 0.1 eV, or by 0.3 for an early metal's d and 0.7 for a metal's p."}, "notes": ["Our DFT code projects the states on free atoms' orbitals, made orthogonal by Löwdin's method, and our own script averages over energy, so counts and shares are approximate.", "A shell's centre is the mean energy of the middle 80% of its filled states, over all its element's atoms, and its marks are the means around their 10% and 90% points. Its count includes its share of the bonds, so a formally empty shell has one too.", "Energies are from the valence-band top, and states are counted down to −12 eV, or −17 for Eu 5d, Bi 6s and Bi 6p. A shell may have gaps between its marks, so its centre is a mean and needn't be a level. Weight in a distant band can pull a mark far out, and the centre too.", "The shares of the highest filled and the lowest empty state are means over any states that are degenerate with them. Those within 0.3 eV can differ, since a flatter band nearby can outweigh that state.", "The rest of the states lies in shells that aren't named, such as most elements' outer s, or in no orbital, as between the atoms. At the lowest empty state it is so large that the named shells are a poor description. Most metals' empty p shells aren't projected on, so their neighbours' counts and shares take in part of that weight.", "The empty d shell of Sr is projected on for the shares, and not for the counts.", "The d shells of Sr and Eu are wide enough to take in part of the neighbours' states, so their weight in the filled states can be too high.", "These states are calculated without spin–orbit coupling, which would split Bi 6p and Eu 4f, and could mix or swap the make-up of the band edges.", "The remaining notes are on the crystal's structure and ground state.", "r²SCAN can make the volume of a compound of divalent Eu 5% too small.", "r²SCAN puts europium's filled 4f states too high, so the real gap may be much wider than r²SCAN's.", "The ground state's two gaps alone don't show whether spin–orbit coupling has inverted the bands.", "With spin–orbit coupling a gap in r²SCAN+rVV10 is usually too narrow, unless the bands are inverted, so it needn't be nearer the real one than the gap without.", "r²SCAN+rVV10 can choose the wrong magnetic order, or give one to a crystal that really has none."], "values": {"filled_shells": {"Eu 5d": {"electrons_per_atom": 1.3, "centre_eV": null, "lower_mark_eV": null, "upper_mark_eV": -1.2}, "Eu 4f": {"electrons_per_atom": 7.0, "centre_eV": -0.13, "lower_mark_eV": -0.2, "upper_mark_eV": -0.1}, "Bi 6s": {"electrons_per_atom": 1.7, "centre_eV": -10.55, "lower_mark_eV": -10.7, "upper_mark_eV": -10.3}, "Bi 6p": {"electrons_per_atom": 4.4, "centre_eV": -1.98, "lower_mark_eV": -3.1, "upper_mark_eV": -1.2}}, "shares_within_0.3_eV_of_the_valence_band_top_percent": {"Eu 4f": 98, "Bi 6p": 1, "Eu 5d": 1}, "shares_within_0.3_eV_of_the_conduction_band_bottom_percent": {"Eu 5d": 40, "Sr 4d": 10, "Bi 6s": 10, "Bi 6p": 5, "Eu 4f": 5, "the rest": 30}, "shares_of_the_highest_filled_state_percent": {"Eu 4f": 85, "Bi 6p": 12, "Eu 5d": 1, "the rest": 1}, "shares_of_the_lowest_empty_state_percent": {"Bi 6s": 19, "Eu 5d": 17, "Eu 4f": 14, "Sr 4d": 5, "Bi 6p": 1, "the rest": 44}}, "structure": {"cell": {"a": 4.893, "b": 14.349, "c": 8.219}, "sites": [["Na", "2a", 0, 0, 0], ["Na", "4d", 0, 0.1205, 0.3627], ["Sr", "2b", 0.5, 0, 0.6634], ["Eu", "4e", 0.5, 0.2091, 0.0348], ["Bi", "2b", 0.5, 0, 0.238], ["Bi", "4d", 0, 0.1687, 0.7439]], "relaxed_in": "r²SCAN+rVV10", "starting_structure": "a calculated one from the Open Quantum Materials Database"}, "ground_state": {"method": "r²SCAN+rVV10", "program": "our DFT code", "energy_above_hull_meV_per_atom": 2, "magnetic_order": "antiferromagnetic"}, "notes_on_the_results": {"notes": ["Part of Eu 5d lies far down, among the s bands, which pull its lower mark down to −9.4 eV, and can pull its centre too, which comes out at −2.66 eV, so neither is given as a value."]}, "run_times": {"this_property": ["Our DFT code, r²SCAN+rVV10 single point with density of states, 2 runs (18 atoms, 48 k-points, 384-point k-mesh for the density of states, spin-polarised): 3.1 to 4.3 min each on 16 vCPUs (Intel Xeon).", "Of these, the runs added for the analysis of the shells (methods run: r²SCAN+rVV10) used 50 vCPU-minutes.", "Of these, the runs added for the analysis of the band edges (methods run: r²SCAN+rVV10) used 69 vCPU-minutes.", "A calculation may also rest on runs that weren't added for it."]}}